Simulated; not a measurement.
{"formula": "Zr6NbZn5", "space_group": "Immm", "property": "orbital make-up of the electronic states", "method": {"name": "r²SCAN, with Löwdin's projections of the states", "program": "our DFT code", "known_error": "In our tests on 61 crystals, our DFT code and VASP agreed within 0.05 eV on a centre and 1 point on a share nine times in ten, but another choice of orbitals often changes a share by 10 to 60% of itself, and typically moves a centre by 0.1 eV, or by 0.3 for an early metal's d and 0.7 for a metal's p."}, "notes": ["Our DFT code projects the states on free atoms' orbitals, made orthogonal by Löwdin's method, and our own script averages over energy, so counts and shares are approximate.", "A shell's centre is the mean energy of the middle 80% of its filled states, over all its element's atoms, and its marks are the means around their 10% and 90% points. Its count includes its share of the bonds, so a formally empty shell has one too.", "In our tests against measurement (in arXiv:1505.05245 and arXiv:2007.11150), r²SCAN put the d states of Zn and Cd 1.6 to 3.2 eV too high.", "Energies are from the Fermi level, and states are counted down to −17 eV. A shell may have gaps between its marks, so its centre is a mean and needn't be a level. Weight in a distant band can pull a mark far out, and the centre too.", "Densities of states are of both spins, and are converged to about 5%, except beside narrow peaks and in dips. Those at the Fermi level are averaged over about 0.1 eV, so beside a steep edge they take in its tail.", "The rest of the states lies in shells that aren't named, such as most elements' outer s, or in no orbital, as between the atoms. Most metals' empty p shells aren't projected on, so their neighbours' counts and shares take in part of that weight."], "values": {"filled_shells": {"Zr 4d": {"electrons_per_atom": 3.4, "centre_eV": -1.48, "lower_mark_eV": -4.4, "upper_mark_eV": -0.2}, "Nb 4d": {"electrons_per_atom": 4.6, "centre_eV": -1.1, "lower_mark_eV": -3.0, "upper_mark_eV": -0.2}, "Zn 3d": {"electrons_per_atom": 9.9, "centre_eV": -7.07, "lower_mark_eV": -7.2, "upper_mark_eV": -6.9}}, "states_at_the_fermi_level_per_eV_per_atom": 0.88, "mean_states_per_eV_per_atom_in_ranges_from_the_fermi_level": {"−1.5 to 0 eV": 0.99, "−0.3 to 0 eV": 1.13, "0 to 0.3 eV": 0.61, "0 to 1.5 eV": 0.61}, "shares_at_the_fermi_level_percent": {"Zr 4d": 62, "Nb 4d": 12, "Zn 3d": 1, "the rest": 26}, "states_at_the_fermi_level_per_eV_per_atom_of_its_element": {"Zr 4d": 1.09, "Nb 4d": 1.24, "Zn 3d": 0.018}}, "structure": {"cell": {"a": 4.749, "b": 6.659, "c": 14.24}, "sites": [["Zr", "4g", 0, 0.253, 0], ["Zr", "8l", 0, 0.2495, 0.333], ["Nb", "2b", 0, 0.5, 0.5], ["Zn", "2c", 0.5, 0.5, 0], ["Zn", "4i", 0, 0, 0.1624], ["Zn", "4j", 0.5, 0, 0.3321]], "relaxed_in": "r²SCAN", "starting_structure": "a calculated one from the Alexandria database"}, "ground_state": {"method": "r²SCAN", "program": "our DFT code", "energy_above_hull_meV_per_atom": 24, "magnetic_order": "none"}, "notes_on_the_results": {"notes": ["Within 1.5 eV of the Fermi level the density of states, per eV and atom and averaged over about 0.1 eV, is highest (1.41) at −0.45 eV. It stays above half of that from −1.13 to +0.13 eV. Within 1.5 eV of the Fermi level it is lowest (0.20) at +0.55 eV."]}, "run_times": {"this_property": ["Our DFT code, r²SCAN single point with density of states (12 atoms, 8×8×8 k-mesh, 15×15×15 k-mesh for the density of states): 62 s on 16 vCPUs (AMD EPYC)."]}}